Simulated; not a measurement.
{"formula": "YIn3Se4", "space_group": "R-3m", "property": "Bader charges", "method": {"name": "r²SCAN+rVV10, with Bader's analysis of the density", "program": "our DFT code", "known_error": "In our tests on over 100 crystals, our DFT code's and VASP's mean charges of an element differed by 0.01 e in the median, and by about 0.3 e at most, in perchlorates, where our DFT code's match a calculation with all the electrons."}, "notes": ["Sites are numbered by element in the order of the structure's list, and are given only where an element's atoms differ by 0.05 e or more.", "A Bader charge is not an oxidation state: in a salt it's usually smaller, and in an alloy it also counts how the atoms share the space.", "Our own script averages the atoms' charges, and gives any maximum of the density on a bond between two like atoms of a non-metal or metalloid to those atoms."], "caution": "The crystal's structure or ground state is in some doubt; see the notes after the results.", "structure": {"cell": {"a": 4.064, "c": 45.291}, "sites": [["Y", "3a", 0, 0, 0], ["In", "3b", 0, 0, 0.5], ["In", "6c", 0, 0, 0.2483], ["Se", "6c", 0, 0, 0.1329], ["Se", "6c", 0, 0, 0.3694]], "relaxed_in": "r²SCAN+rVV10", "starting_structure": "a calculated one from the Alexandria database"}, "values": {"mean_charges_e": {"Y": 1.92, "In": 0.83, "Se": -1.1}, "charges_of_unlike_sites_e": {"In1": 1.2, "In2": 0.65, "Se1": -0.92, "Se2": -1.28}, "mean_basin_volumes_Å3": {"Y": 15.2, "In": 24.3, "Se": 31.9}}, "ground_state": {"method": "r²SCAN+rVV10", "program": "our DFT code", "energy_above_hull_meV_per_atom": 69, "magnetic_order": "none"}, "notes_on_the_results": {"notes": ["The remaining notes are on the crystal's structure and ground state.", "In r²SCAN+rVV10, a gap as narrow as this crystal's is often half the real one, or less."]}, "run_times": {"this_property": ["Our DFT code, r²SCAN+rVV10 single point with Bader charges (8 atoms, 196 k-points): 18 s on 4 vCPUs (AMD EPYC)."]}}